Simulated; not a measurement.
{"formula": "La8Ir3PdAu4", "space_group": "R-3m", "property": "electric field gradients and quadrupole couplings", "method": {"name": "r²SCAN", "program": "dft", "known_error": "In our tests on 74 crystals, 83 quadrupole couplings of various elements lay typically 10% from the measured ones, and within 25% four times in five, though small ones can be far off."}, "notes": ["Spin–orbit coupling is left out, which can move the gradients at and beside Ir and Au. In our tests it moved some heavy elements' by next to nothing, and Bi's in Bi₂Se₃ by over half."], "caution": "Some of these results are doubtful; see the notes after them.", "structure": {"cell": {"a": 8.502, "c": 21.585}, "sites": [["La", "6c", 0, 0, 0.24], ["La", "18h", 0.1621, 0.8379, 0.0925], ["Ir", "9d", 0.5, 0, 0.5], ["Pd", "3b", 0, 0, 0.5], ["Au", "3a", 0, 0, 0], ["Au", "9e", 0.5, 0, 0]], "relaxed_in": "r²SCAN", "starting_structure": "a calculated one from the Alexandria database"}, "values": {"sites": null}, "ground_state": {"method": "r²SCAN", "program": "dft", "energy_above_hull_meV_per_atom": 39, "magnetic_order": "none"}, "notes_on_the_results": {"notes": ["The gradients are for atoms at rest. Vzz is the tensor's principal value of largest size, in 10²¹ V/m², and η its asymmetry. C_Q is the size of eQVzz/h, for ¹⁹⁷Au, which has spin 3/2 and Q = +547 mb (Stone, IAEA, INDC(NDS)-0833, 2021). A site's number counts its element's sites in the structure's order. None is given as a value, since a gradient at Au didn't settle.", "The gradient at Au1 didn't settle, since its Vzz of about +1.25 changes by 0.82 on a coarser mesh of k-points.", "At Au2, Vzz = +2.13 at 45° to its shortest bond (to La) and η = 0.14, so ¹⁹⁷Au has C_Q = 28.2 MHz and its NQR line at 14.1 MHz. A coarser mesh of k-points changes it by 24%.", "By Löwdin's projections, Au2's d orbitals hold 9.66 electrons, and dxy + dx²−y² − (dxz + dyz)/2 − dz² is +0.02, with z along the axis of Vzz. These counts move charge from anions to cations, so they compare only between sites with like neighbours, and to about 0.03 electron. A positive imbalance makes Vzz more positive, but uneven p orbitals, which aren't counted, often outweigh it.", "Vzz at other sites: La1 −0.28, La2 +0.68, Ir −6.20, Pd −2.28.", "At another element's site that isn't called unsure, a coarser mesh of k-points may change the gradient by up to a quarter, or by 0.04 × 10²¹ V/m² where it is small."]}, "run_times": {"this_property": ["r²SCAN single point with electric field gradients, 2 runs (16 atoms, 800 eV cutoff): 76 s (6×6×6 k-mesh) and 1.9 min (432 k-points) on 16 vCPUs (Intel Xeon).", "r²SCAN single point (16 atoms, 8×8×8 k-mesh): 65 s on 16 vCPUs (Intel Xeon).", "Together these used 69 vCPU-minutes."]}}